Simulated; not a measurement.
{"formula": "TlPt2S3", "space_group": "R-3m", "property": "refractive index and optical absorption", "method": {"name": "r²SCAN with spin–orbit coupling, by independent particles, with the shift that would give HSE06's gap without the coupling, and without excitons, local fields or phonons", "program": "dft", "known_error": "In our tests it missed 15 measured gaps of compounds of Tl, Pb or Bi by 0.4 eV on average, mostly too low, and eight refractive indices were 4% too high."}, "notes": ["Each transition is smeared by 0.1 eV, which limits how well an onset is placed.", "The onsets share the error of HSE06's gap. In our tests on nine compounds of Pd, Pt or Ir without moments, none an oxide, fluoride or chloride, HSE06 missed the measured gap by 0.3 eV on average, either way.", "The remaining notes are on the crystal's structure and ground state.", "The gap in r²SCAN+rVV10 is typically 20 to 30% too narrow, by our tests.", "With spin–orbit coupling a gap in r²SCAN+rVV10 is usually too narrow, so it needn't be nearer the real one than the gap without."], "structure": {"cell": {"a": 7.066, "c": 18.163}, "sites": [["Tl", "6c", 0, 0, 0.2083], ["Pt", "3a", 0, 0, 0], ["Pt", "9e", 0.5, 0, 0], ["S", "18h", 0.1635, 0.8365, 0.601]], "relaxed_in": "r²SCAN+rVV10", "starting_structure": "a calculated one from the Alexandria database"}, "values": {"refractive_index_at_long_wavelengths": 3.5, "electronic_permittivity": 12.3, "refractive_index_at_589_nm": 4.34, "refractive_index_at_589_nm_by_polarisation": {"across c": 4.51, "along c": 3.99}, "birefringence_at_long_wavelengths": 0.211, "birefringence_at_589_nm": 0.518, "abbe_number": null, "onset_of_direct_absorption_at_1_per_μm_eV": 1.38, "onset_above_band_gap_eV": 0.18, "onset_of_direct_absorption_at_10_per_μm_eV": 1.79, "direct_absorption_at_589_nm_per_μm": 37, "efficiency_of_an_ideal_solar_cell_0.5_μm_thick_by_direct_absorption_percent": 29.6}, "ground_state": {"method": "r²SCAN+rVV10", "program": "dft", "energy_above_hull_meV_per_atom": 6, "magnetic_order": "none"}, "notes_on_the_results": {"notes": ["Every transition is moved up by 0.22 eV, which without the coupling would make the least direct gap 1.53 eV, as in HSE06. The coupling narrows r²SCAN's least direct gap by 0.33 eV, to 0.98 eV, which the shift makes 1.20 eV. The band gap is taken as 1.20 eV too, since the change in r²SCAN's would leave the one in HSE06 at 1.24 eV, above that direct gap.", "Some polarisation reaches 1 per μm at 1.20 eV, and at 1.63 eV all of them do, a spread of 0.43 eV. By axis, it is first reached at 1.63 eV across c and 1.20 eV along c.", "Up to 8 eV, the mean ε₂, smoothed by 0.1 eV, has peaks of 14 at 2.1 eV, 13 at 3.2 eV and 6.5 at 7.6 eV.", "Light of 589 nm lies above the direct gap, so the index there is the real part of a complex one, which we haven't tested and which can change fast with the wavelength. The mean index doesn't rise from 656 nm to 486, where it is 4.74 and 3.73, so it has no Abbe number.", "Sunlight (AM1.5G) offers 40.0 mA/cm² above the band gap of 1.20 eV, of which a film 500 nm thick on a mirror, with no reflection at its front, absorbs 35.7. With only the radiative loss of a perfect absorber with that gap, a film's efficiency would be 29.6%.", "Without the coupling, by the same functional and shift, absorption would reach 1 per μm at 1.59 eV, which is 0.06 eV above its band gap of 1.53 eV; the spread between polarisations would be 0.29 eV; at 589 nm the absorption would be 33 per μm and the index 4.91; a film's efficiency would be 29.3%.", "The remaining notes are on the crystal's structure and ground state.", "The crystal lies 6 meV per atom above another structure of this formula, one from the Materials Project in space group P-3m1."]}, "run_times": {"this_property": ["r²SCAN single point, 2 runs (12 atoms): 10 s (50 k-points) and 15 s (162 k-points) on 4 vCPUs (Intel Xeon).", "r²SCAN single point with band energies, 3 runs (12 atoms, 50 k-points): from 10 s (bands at 11 k-points) to 19 s (bands at 32 k-points) on 4 vCPUs (Intel Xeon), summing to 47 s.", "HSE06 single point with band energies (12 atoms, 4×4×4 k-mesh, bands at 1 k-point): 34 s on 16 vCPUs (Intel Xeon).", "r²SCAN+SOC single point with band energies (12 atoms, 50 k-points, with a search for the band edges over many further k-points): 22 s on 16 vCPUs (Intel Xeon).", "r²SCAN+SOC single point with independent-particle optics (12 atoms, 5×5×5 k-mesh, 15×15×15 k-mesh for the optics, 274 bands): 13 min on 16 vCPUs (Intel Xeon).", "r²SCAN single point with independent-particle optics (12 atoms, 5×5×5 k-mesh, 15×15×15 k-mesh for the optics, 137 bands): 84 s on 16 vCPUs (Intel Xeon).", "r²SCAN single point with independent-particle optics (12 atoms, 4×4×4 k-mesh, 137 bands, k·p interpolation between the k-points): 79 s on 4 vCPUs (Intel Xeon).", "Together these used 4.3 vCPU-hours."]}}